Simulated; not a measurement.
{"formula": "SbSI", "space_group": "Pnma", "property": "relaxed structure and ground state", "method": {"name": "LAK", "program": "VASP 6.6.1", "in_general": "The crystal is relaxed with density functional theory in VASP, a plane-wave PAW code, using LAK, a meta-GGA functional, with spin. DFT starts from a learned potential's guess (PET-MAD or PET-OMat) where that lies near the starting structure, and from the starting structure too where the guess goes far. A few collinear magnetic orders are tried wherever a moment survives, and the relaxation keeps the starting symmetry unless such an order lowers it. All this is at 0 K, for perfectly ordered crystals, without zero-point energy, spin–orbit coupling, a Hubbard U or long-range dispersion forces. VASP gives the energies, forces and stresses, and our own optimiser moves the atoms and the cell, with the stress corrected for the finite cutoff.", "caveats": ["Spin–orbit coupling, which is left out, may narrow this gap. In our tests on 207 iodides, pooled over methods from PBE and r²SCAN to hybrids and G₀W₀, it took 0.2 eV off the gap in the median, and up to 0.5."]}, "structure": {"cell": {"a": 9.085, "b": 4.189, "c": 10.596}, "sites": [["Sb", "4c", 0.105, 0.25, 0.1251], ["S", "4c", 0.351, 0.25, 0.4614], ["I", "4c", 0.01, 0.25, 0.6756]], "relaxed_in": "LAK", "starting_structure": "a measured one from the Crystallography Open Database", "before_relaxation": {"space_group": "Pnma", "cell": {"a": 8.52, "b": 4.1, "c": 10.13}, "sites": [["Sb", "4c", 0.1189, 0.25, 0.1243], ["S", "4c", 0.3404, 0.25, 0.4502], ["I", "4c", 0.008, 0.25, 0.6724]]}}, "values": {"volume_Å3_per_atom": 33.6, "density_g_per_cm3": 4.62, "formation_energy_eV_per_atom": -0.327, "band_gap_eV": 2.05, "least_direct_gap_eV": 2.18, "magnetic_order": "none"}, "measured": ["Measured at an unlisted temperature: a = 8.520 Å, b = 4.100 Å and c = 10.130 Å (Kikuchi et al., Journal of the Physical Society of Japan 23, 337, 1967; COD 1537520). The relaxed volume is 14.0% larger. In the measured cell, the relaxed fractional coordinates put every atom within 0.15 Å of its measured place."], "notes_on_the_results": {"notes": ["Relaxed SbSI: space group Pnma, 12 atoms in the primitive cell, 33.60 Å³ per atom, 4.62 g/cm³", "Neighbours: Sb has 3 S (1 at 2.48 and 2 at 2.75 Å) and 2 I at 3.15 Å. S has 3 Sb (1 at 2.48 and 2 at 2.75 Å). I has 2 Sb at 3.15 Å (83° apart). The shortest Sb–Sb distance is 3.88 Å.", "The strongest bonds, judged by their lengths, form chains, and the shortest contact between those is S–I at 3.84 Å.", "Formation energy: −0.327 eV per atom, from rhombohedral Sb (space group R-3m), orthorhombic S₈ (space group Fddd) and solid I₂ (space group Cmce).", "Magnetism: no moments survive from a start with parallel spins.", "Band gap (LAK): 2.05 eV, indirect, from a point near k = (0.42, 0.17, 0) to the zone-boundary point k = (0.5, 0, 0.5). The least direct gap is 2.18 eV, at a point near k = (0.33, 0, 0.44). Spin–orbit coupling, which is left out, may narrow this gap. In our tests on 207 iodides, pooled over methods from PBE and r²SCAN to hybrids and G₀W₀, it took 0.2 eV off the gap in the median, and up to 0.5. Here k is in the reciprocal axes of the conventional cell."]}, "run_times": {"this_calculation": ["VASP, LAK single point (12 atoms, 16 k-points, spin-polarised, light settings): 5.1 min on 4 vCPUs (AMD EPYC).", "The learned potential PET-OMat, finite-difference Hessian to precondition DFT's relaxation, 2 runs (12 atoms): 8 s each on 4 vCPUs.", "VASP, LAK relaxation (12 atoms, 16 k-points, 11 steps): 32 min on 4 vCPUs (AMD EPYC).", "VASP, LAK relaxation (12 atoms, 60 k-points, 3 steps): 6.1 min on 16 vCPUs (AMD EPYC).", "VASP, LAK single point with band energies (12 atoms, 24 k-points, bands at 116 k-points): 12 min on 16 vCPUs (AMD EPYC).", "Together these used 7.2 vCPU-hours."]}}